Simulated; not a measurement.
{"formula": "Sr4SbAsO", "space_group": "I4mm", "property": "spin–orbit splittings at the band edges", "method": {"name": "r²SCAN with spin–orbit coupling", "program": "dft", "known_error": "In our tests on 11 semiconductors with no atom heavier than tellurium, r²SCAN's split-off energies were typically 5% under the measured ones (in Carrier and Wei, arXiv:cond-mat/0403409), while its gaps are usually too narrow, and its spin splittings have had only one test against measurement (Sakano et al., arXiv:1205.3005)."}, "notes": ["The bands, and so the gap, were made self-consistent with spin–orbit coupling, with no atom moved.", "Coordinates of k are in the reciprocal axes of the conventional cell.", "The remaining notes are on the crystal's structure and ground state.", "The gap in r²SCAN+rVV10 is typically 20 to 30% too narrow, by our tests.", "With spin–orbit coupling a gap in r²SCAN+rVV10 is usually too narrow, so it needn't be nearer the real one than the gap without."], "structure": {"cell": {"a": 4.871, "c": 17.063}, "sites": [["Sr", "2a", 0, 0, 0], ["Sr", "2a", 0, 0, 0.3498], ["Sr", "4b", 0, 0.5, 0.1608], ["Sb", "2a", 0, 0, 0.8039], ["As", "2a", 0, 0, 0.5317], ["O", "2a", 0, 0, 0.1465]], "relaxed_in": "r²SCAN+rVV10", "starting_structure": "a calculated one, made by putting other elements into a structure from the Materials Project or the Crystallography Open Database and relaxing it with the learned potential PET-OMat"}, "values": {"r²SCAN_gap_without_the_coupling_eV": 1.5, "r²SCAN_gap_with_the_coupling_eV": 1.37, "valence_top_at": "Γ", "conduction_bottom_at": "zone-boundary point k = (0, 0, 1)", "valence_spin_splitting_meV": 0, "valence_spin_splitting_coefficient_α_eV_Å": "under 0.05", "conduction_spin_splitting_meV": 0, "conduction_spin_splitting_coefficient_α_eV_Å": "under 0.05"}, "ground_state": {"method": "r²SCAN+rVV10", "program": "dft", "energy_above_hull_meV_per_atom": 0, "magnetic_order": "none"}, "notes_on_the_results": {"notes": ["Without the coupling, the valence edge at Γ has three levels within 193 meV. With it, the second pair of levels there lies 108 meV lower than the first, and the third 468 meV lower. The closest fit to one threefold level has a split-off energy of 378 meV. That doesn't count as a value, since without the coupling another level lies 502 meV lower, and the coupling here may be strong enough to mingle the two.", "Without the coupling, the conduction edge isn't a threefold level that lies clear of the other bands, so it gets no split-off energy.", "Spins at the valence edge: the band's two branches lie within 1 meV of each other. Near Γ they have no splitting that is linear in k, or one with a coefficient under 0.05 eV Å. The fit gives about 0.005, which is too small to be resolved here.", "Spins at the conduction edge: the band's two branches lie within 1 meV of each other. Near the zone-boundary point k = (0, 0, 1) they have no splitting that is linear in k, or one with a coefficient under 0.05 eV Å."]}, "run_times": {"this_property": ["r²SCAN single point, 2 runs (7 atoms): 9 s (75 k-points) and 14 s (243 k-points) on 4 vCPUs (AMD EPYC).", "r²SCAN single point with band energies, 6 runs (7 atoms, 75 k-points): from 7 s (bands at 6 k-points) to 19 s (bands at 50 k-points) on 4 vCPUs (AMD EPYC), summing to 62 s.", "r²SCAN+SOC single point with band energies (7 atoms, 75 k-points, with a search for the band edges over many further k-points): 23 s on 16 vCPUs (AMD EPYC).", "Together these used 12 vCPU-minutes."]}}